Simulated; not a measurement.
{"formula": "CuFe2O4", "space_group": "Imma", "property": "the electronic and static permittivities, Born charges and optical vibrations at Γ", "method": {"name": "the dielectric response, starting from the crystal as relaxed in HSEsol", "program": "our DFT code", "run_in": "HSEsol", "as_run": ["Our DFT code calculated the response to a field and the vibrations at Γ by perturbation theory in HSEsol, for the relaxed crystal, in its magnetic order. The force constants come from a coarser k-mesh than usual, on which soft polar vibrations come out too soft."], "by_quantity": ["birefringence: HSEsol, of the electrons alone, at long wavelengths; in size", "refractive index: HSEsol, of the electrons alone, at long wavelengths"], "in_general": "Perturbation theory gives the electronic permittivity and, except in most magnets, the Born charges. Where it can't take the ground state's functional, another stands in. Harmonic vibrations give the ions' part. Against measurements, r²SCAN's electronic permittivity was typically 5% off (HSE06's 2%), at worst 31% high or 66% low, and the top frequency 3%. Across 120 crystals, r²SCAN's static permittivity was typically 4% off below 20, and 21% above. Our DFT code gives the electrons' response and force constants. A repeat uses VASP. Our own scripts take slopes where runs give only forces or Berry phases, impose symmetry and sum rules, find the modes, and apply Gonze and Lee's formulas.", "caveats": ["CuFe₂O₄ is a mostly inverse spinel, cubic when quenched and tetragonal when cooled slowly, with Cu and Fe mixed on the octahedral sites. This is an ordered model of the wholly inverse one, in Imma."]}, "caution": "Some of these results are doubtful; see the notes after them.", "structure": {"cell": {"a": 5.756, "b": 5.711, "c": 8.737}, "sites": [["Cu", "4a", 0, 0, 0], ["Fe", "4c", 0.25, 0.25, 0.25], ["Fe", "4e", 0, 0.25, 0.6098], ["O", "8h", 0, 0.0137, 0.2666], ["O", "8i", 0.2314, 0.25, 0.0151]], "relaxed_in": "HSEsol", "starting_structure": "a guess, made by putting its elements into the structure of NiFe2O4 from the Materials Project"}, "values": {"electronic_permittivity": 5.6, "static_permittivity": 15.2, "refractive_index": 2.366, "birefringence": 0.172, "lowest_optical_vibration_at_Γ_in_cm⁻¹": 114, "highest_vibration_at_Γ_without_the_longitudinal_shift_in_cm⁻¹": 731, "highest_vibration_at_Γ_with_the_longitudinal_shift_in_cm⁻¹": 731}, "notes_on_the_results": {"notes": ["Our DFT code calculated the response to a field and the vibrations at Γ by perturbation theory in HSEsol, for the relaxed crystal, in its magnetic order. The force constants come from a coarser k-mesh than usual, on which soft polar vibrations come out too soft.", "Electronic permittivity ε∞, with the ions held: 5.75 along a, 5.93 along b and 5.12 along c, with a mean of 5.60. Well below the gap and above the vibrations, the mean gives a refractive index of 2.366, and the birefringence is 0.172.", "Born charges in e, as means over directions: Cu +2.04 (principal values +1.61, +2.13 and +2.38), Fe1 +3.97 (principal values +3.58, +3.70 and +4.63), Fe2 +3.41, O1 −2.53 (principal values −3.58, −2.40 and −1.59), O2 −2.18 (principal values −3.00, −1.87 and −1.68).", "Static permittivity, with the ions free and the cell held: 17.0 along a, 12.7 along b and 15.9 along c, with a mean of 15.2. Of the 9.59 that the ions add to the mean, 2.68 comes from the vibration at 287 cm⁻¹ (kinetic energy 66% O and 31% Fe), 1.61 from that at 319 cm⁻¹ (49% O, 29% Fe and 22% Cu) and 1.26 from that at 344 cm⁻¹ (52% Fe and 39% O). The lowest vibration that adds 0.1 or more is at 139 cm⁻¹ (70% Fe and 22% Cu), and adds 0.22. The polar vibrations' mean frequency, weighted by what each adds and taken over inverse squares, is 313 cm⁻¹.", "Optical vibrations at Γ, without the longitudinal shift, run from 114 to 731 cm⁻¹, and number 39. The lowest one's kinetic energy is 80% Cu and 15% Fe, and the highest one's 99% O. With the field that a long polar wave brings, the polar vibrations reach 728 cm⁻¹ at most, so the highest frequency is still the 731 of one that isn't polar."]}, "run_times": {"this_calculation": ["Our DFT code, HSEsol DFPT Γ-point phonons with their ground state (14 atoms, 3×3×3 k-mesh, spin-polarised): 14 min on 16 vCPUs (AMD EPYC).", "Our DFT code, HSEsol single point (14 atoms, 72 k-points, spin-polarised): 23 min on 16 vCPUs (AMD EPYC).", "Our DFT code, HSEsol DFPT permittivity and Born charges with their ground state (14 atoms, 72 k-points, spin-polarised): 5.8 h on 32 vCPUs (Intel Xeon).", "Together these used 197 vCPU-hours."]}}